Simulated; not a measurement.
{"formula": "NaCoO2", "space_group": "R-3m", "property": "electric field gradients and quadrupole couplings", "method": {"name": "r²SCAN+U (U = 2.3 eV on Co)", "program": "dft", "known_error": "In our tests on 74 crystals, none a known magnet or with a U, 83 quadrupole couplings lay typically 10% from the measured ones, but small ones can be far off, and in four salts with nearly degenerate d orbitals Fe's Mössbauer splittings were mostly 1.6 to 3 times too large."}, "notes": ["The gradients are for atoms at rest. Vzz is the tensor's principal value of largest size. A coupling is the size of eQVzz/h, for the isotope's tabulated quadrupole moment Q (Stone, IAEA, INDC(NDS)-0833, 2021).", "The remaining notes are on the crystal's structure and ground state.", "In a compound of low-spin Fe, Co or Ni without moments, the gap in r²SCAN+U can be too wide as well as too narrow."], "structure": {"cell": {"a": 2.88, "c": 15.543}, "sites": [["Na", "3a", 0, 0, 0], ["Co", "3b", 0, 0, 0.5], ["O", "6c", 0, 0, 0.2305]], "relaxed_in": "r²SCAN+U (U = 2.3 eV on Co)", "starting_structure": "a calculated one from the Materials Project"}, "values": {"sites": {"Na": {"Vzz_1e21_V_per_m2": -1.58, "asymmetry": 0.0, "Vzz_axis": "along c", "isotope": "23Na", "quadrupole_coupling_size_MHz": 3.97, "highest_NQR_line_MHz": 1.98}, "Co": {"Vzz_1e21_V_per_m2": -0.71, "asymmetry": 0.0, "isotope": "59Co", "quadrupole_coupling_size_MHz": 7.23, "highest_NQR_line_MHz": 1.55}, "O": {"Vzz_1e21_V_per_m2": -3.07, "asymmetry": 0.0, "isotope": "17O", "quadrupole_coupling_size_MHz": 1.9, "highest_NQR_line_MHz": 0.57}}}, "ground_state": {"method": "r²SCAN+U", "program": "dft", "energy_above_hull_meV_per_atom": 0, "magnetic_order": "none"}, "run_times": {"this_property": ["r²SCAN+U single point with electric field gradients (4 atoms, 1,323 k-points): 4 s on 4 vCPUs (AMD EPYC)."]}}